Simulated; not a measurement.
{"formula": "RbRuCl6", "space_group": "R-3m", "property": "effective masses", "method": {"name": "r²SCAN+rVV10 without spin–orbit coupling or phonons, as the bare bands' conductivity masses, averaged over each edge's carriers at 300 K", "program": "The DFT code and BoltzTraP2 26.3.1"}, "notes": ["A carrier's mass is the harmonic mean over directions.", "The distance to the next band is the least at one k-point, among the states within 0.1 eV of the edge.", "The moments are held in their order, which a real crystal may have lost at 300 K. Another order, even of nearly the same energy, can halve or double a heavy mass.", "The remaining notes are on the crystal's structure and ground state.", "Without a U, the gap in r²SCAN+rVV10 of a compound with moments on an open d shell can be several times too narrow.", "r²SCAN+rVV10 can choose the wrong magnetic order, or give one to a crystal that really has none."], "caution": "Some of these results are doubtful; see the notes after them.", "structure": {"cell": {"a": 9.354, "c": 8.361}, "sites": [["Rb", "3a", 0, 0, 0], ["Ru", "3b", 0, 0, 0.5], ["Cl", "18h", 0.1158, 0.8842, 0.6598]], "relaxed_in": "r²SCAN+rVV10", "starting_structure": "a calculated one, made by putting other elements into a structure from the Materials Project or the Crystallography Open Database and relaxing it with the learned potential PET-OMat"}, "values": {"electron_mass_mₑ": 22, "electron_masses_by_direction_mₑ": {"in the ab plane": 21, "along c": 27}, "electron_density_of_states_mass_mₑ": 13, "effective_density_of_conduction_states_at_300_K_per_cm3": 1.2e+21, "distance_to_the_next_conduction_band_of_its_spin_eV": 0.04, "hole_mass_mₑ": 1.8, "hole_masses_by_direction_mₑ": {"in the ab plane": 1.4, "along c": 4.4}, "hole_density_of_states_mass_mₑ": 1.9, "effective_density_of_valence_states_at_300_K_per_cm3": 6.5e+19, "distance_to_the_next_valence_band_of_its_spin_eV": 0.31}, "ground_state": {"method": "r²SCAN+rVV10", "program": "dft", "energy_above_hull_meV_per_atom": 25, "magnetic_order": "antiferromagnetic"}, "notes_on_the_results": {"notes": ["The gap of these bands, 0.76 eV, is well under HSE06's, 1.57, so their edges may be other states than the real ones, or have other shapes.", "The magnetic cell is twice as large as the crystal's primitive cell. That folds the bands, so the next band can be the same one, brought from another wavevector.", "The remaining notes are on the crystal's structure and ground state.", "The crystal lies 25 meV per atom above another structure of this formula, one from our own calculations in space group C2/c.", "The ground state leaves out spin–orbit coupling, which is strong on Ru, and can change or remove the moments, and with them the order and any gap."], "on_the_method": {"known_error": "We have no test on magnets or on bands as narrow as its electrons', whose masses depend strongly on the functional, and whose real carriers often hop as small polarons."}}, "run_times": {"this_property": ["r²SCAN+rVV10 single point with band energies, 5 runs (16 atoms, 108 k-points, spin-polarised): from 10 s (bands at 26 k-points) to 44 s (bands at 320 k-points) on 16 vCPUs (AMD EPYC), summing to 2.2 min.", "BoltzTraP2, band interpolation and Boltzmann transport (16 atoms, 14 bands, 158 irreducible k-points): 7 s on 4 vCPUs (AMD EPYC).", "Together these used 36 vCPU-minutes."]}}